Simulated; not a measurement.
{"formula": "La2YScP4", "space_group": "P2/m", "property": "optical response and colour of a metal", "method": {"name": "r²SCAN", "program": "dft", "known_error": "In our tests on 21 metals, its reflectance near 633 nm missed the measured one by 4 percentage points in the median, but by 19 to 28 in copper, TiN and AuAl₂, and in an earlier test by 38 in VN."}, "notes": ["The spectrum is that of independent particles, without local fields or spin–orbit coupling. The free electrons' damping isn't calculated, but taken as 0.1 eV. The transitions between bands are smeared by 0.1 eV, and their lifetimes, which would smooth peaks and dips, are left out.", "A reflectance is a flat surface's at normal incidence, and the colour is that of its mirror reflection in daylight. They and ε are means over polarisations. The film is free-standing and has that mean ε, and the sunlight is AM1.5G. The sphere is far smaller than the wavelength, and a value for a range is a mean over photon energy. The dip is the lowest clear local minimum from 390 to 750 nm, and its place is only rough.", "r²SCAN misplaces the f levels of La, so the transitions from or to them are unreliable."], "caution": "Some of these results are doubtful; see the notes after them.", "values": {"unscreened_plasma_energy_of_free_electrons_eV": null, "polarisation_of_plasmon_and_onset": "none, as they are those of the mean ε", "lowest_plasmon_eV": null, "interband_onset_eV": null, "reflectance_percent": {"450 nm": 36, "550 nm": 34, "633 nm": 35, "650 nm": 36}, "permittivity_at_633_nm": {"ε1": 8.2, "ε2": 9.3}, "dip_in_reflectance": {"wavelength_nm": 570, "reflectance_percent": 34}, "interband_ε2": {"0.5 eV": 1.7, "0.75 eV": 8.6, "1 eV": 11, "1.25 eV": 10, "1.5 eV": 11, "2 eV": 9.1, "3 eV": 9.4, "5 eV": 8.1}, "colour_CIELAB": {"L*": 65, "a*": 0, "b*": -1, "C*": 1}, "sunlight_absorbed_by_an_opaque_piece_percent": 63, "daylight_through_a_10_nm_film_percent": 42, "width_of_hyperbolic_range_eV": 0.0, "absorption_of_a_small_sphere_in_water_um2_per_um3": {"400 to 700 nm": 11, "700 to 1350 nm": 4.5}, "mean_interband_ε2_from_800_to_2500_nm": 9.0}, "structure": {"cell": {"a": 7.088, "b": 4.101, "c": 7.096, "beta": 109.5}, "sites": [["La", "1a", 0, 0, 0], ["La", "1f", 0, 0.5, 0.5], ["Y", "1e", 0.5, 0.5, 0], ["Sc", "1g", 0.5, 0, 0.5], ["P", "2m", 0.2691, 0, 0.7499], ["P", "2n", 0.2734, 0.5, 0.2641]], "relaxed_in": "r²SCAN", "starting_structure": "a calculated one from the Alexandria database"}, "ground_state": {"method": "r²SCAN", "program": "dft", "energy_above_hull_meV_per_atom": 55, "magnetic_order": "none"}, "notes_on_the_results": {"notes": ["In this method it is a semimetal, whose few free carriers depend on how the Fermi level is smeared. Their plasma energy comes out about 1.1 eV, which is too rough to count as a value, and the plasmon gets none either.", "Up to 8 eV, the mean ε₂ of the transitions between bands has local peaks of 11 at 1.6 eV and 10 at 4.1 eV. It is already over 1 at 0.3 eV, the lowest energy that is looked at, so no onset is given.", "The absorption of a small sphere of it in water has no strong, clear peak between 0.5 and 5 eV, but rises to 47 μm² per μm³ by 5 eV. The sphere's plasmon needs ε₁ near −3.5 and a small ε₂.", "From 6.02 eV to 6.47 eV, ε₁ is negative for one polarisation and positive for another. But to count as hyperbolic it has to be larger in size than ε₂ in both, and no such range is 0.05 eV wide. Within that stretch it comes nearest at 6.20 eV, where ε is −0.42 + 7.5i at 49° from c and 0.44 + 7.0i along b."]}, "run_times": {"this_property": ["r²SCAN single point with independent-particle optics (8 atoms, 324 k-points, 123 bands, k·p interpolation between the k-points): 1.9 min on 4 vCPUs (AMD EPYC)."]}}